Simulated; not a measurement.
{"formula": "Pd3PtAg3", "space_group": "R-3", "property": "electric field gradients and quadrupole couplings", "method": {"name": "r²SCAN", "program": "our DFT code", "known_error": "These runs use's own PAW data, which differ from the ground state's."}, "notes": ["The gradients are for atoms at rest. Vzz is the tensor's principal value of largest size. A coupling is the size of eQVzz/h, for the isotope's tabulated quadrupole moment Q (Stone, IAEA, INDC(NDS)-0833, 2021).", "Spin–orbit coupling is left out, which can move the gradients at and beside Pt. In our tests it moved some heavy elements' by next to nothing, and Bi's in Bi₂Se₃ by over half.", "We haven't compared a gradient at Pt with measurement, so the known error doesn't cover it."], "caution": "Some of these results are doubtful; see the notes after them.", "structure": {"cell": {"a": 7.461, "c": 13.835}, "sites": [["Pd", "18f", 0.0529, 0.238, 0.4161], ["Pt", "6c", 0, 0, 0.2546], ["Ag", "18f", 0.0459, 0.2382, 0.9152]], "relaxed_in": "r²SCAN", "starting_structure": "a calculated one from the Alexandria database"}, "values": {"sites": {"Pd": {"Vzz_1e21_V_per_m2": -1.27, "asymmetry": 0.8, "isotope": "105Pd", "quadrupole_coupling_size_MHz": 20.2, "highest_NQR_line_MHz": 5.53}, "Pt": {"Vzz_1e21_V_per_m2": -1.37, "asymmetry": 0.0, "Vzz_axis": "along c"}, "Ag": {"Vzz_1e21_V_per_m2": 2.26, "asymmetry": 0.84}}}, "ground_state": {"method": "r²SCAN", "program": "our DFT code", "energy_above_hull_meV_per_atom": 35, "magnetic_order": "none"}, "notes_on_the_results": {"notes": ["At Pt, a coarser mesh of k-points changes the gradient by 7%.", "By Löwdin's projections in our DFT code, Pt's d orbitals hold 9.18 electrons, and dxy + dx²−y² − (dxz + dyz)/2 − dz² is −0.01, with z along the axis of Vzz. These counts move charge from anions to cations, so they compare only between sites with like neighbours, and to about 0.03 electron. A positive imbalance makes Vzz more positive, but uneven p orbitals, which aren't counted, often outweigh it.", "The gradient at Pd and Pt is what is left of large parts that cancel. In our repeats of gradients over 0.3 × 10²¹ V/m² that passed our other checks, our DFT code's and VASP's sizes differed by over a quarter at 3 of 36 sites of Pd.", "At Pd and Ag, a coarser mesh of k-points may change the gradient by up to a quarter, or by 0.04 × 10²¹ V/m² where it is small.", "Where the asymmetry is near 1, Vzz's sign and axis say little."]}, "run_times": {"this_property": ["Our DFT code, r²SCAN single point with electric field gradients (14 atoms, 10×10×10 k-mesh): 32 s on 16 vCPUs (Intel Xeon).", "Our DFT code, r²SCAN single point with electric field gradients on a coarser k-mesh as a check (14 atoms, 500 k-points): 60 s on 4 vCPUs (Intel Xeon).", "Our DFT code, r²SCAN single point (14 atoms, 500 k-points): 26 s on 16 vCPUs (Intel Xeon).", "Together these used 19 vCPU-minutes."]}}